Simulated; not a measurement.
{"formula": "W5Si3", "space_group": "I4/mcm", "property": "dilute substitutional solute", "of": {"solute": "Ni"}, "method": {"name": "r²SCAN supercell, relaxed in a fixed cell and corrected for its strain", "program": "dft", "known_error": "In pure non-magnetic metals, plain r²SCAN missed 22 measured heats of solution by 0.13 eV on average and up to 0.5, 32 changes of volume by 0.6 Å³ and up to 3.8, with transition metals' the worst, and 18 bindings with a vacancy by 0.07 eV and up to 0.2, and all three heats at saturation were 0.3 to 0.7 eV too high; no compound was checked."}, "notes": ["One atom of Ni took the place of one of Si or W in a supercell of 48 atoms that repeats every 9.6 Å, and the atoms were relaxed in the fixed cell. Each of four unlike sites was calculated.", "No site between the atoms was calculated. Each relaxation kept its starting symmetry, so a lower form with less would have been missed. Zero-point motion and the entropy of vibrations are left out.", "An element's sites are numbered in the order in which the structure lists them.", "The values leave out spin–orbit coupling."], "structure": {"cell": {"a": 9.618, "c": 4.941}, "sites": [["W", "4b", 0, 0.5, 0.25], ["W", "16k", 0.0755, 0.2236, 0], ["Si", "4a", 0, 0, 0.25], ["Si", "8h", 0.1678, 0.6678, 0]], "relaxed_in": "r²SCAN", "starting_structure": "a calculated one from the Materials Project"}, "values": {"replaces": "Si", "site": ["Si", "4a", 0, 0, 0.25], "heat_of_solution_from_its_element_eV": -0.91, "chemical_potential_of_the_replaced_atom_for_that_heat_from_its_element_eV": -0.47, "heat_of_solution_at_saturation_eV": -0.12, "change_of_volume_Å3_per_solute_atom": -0.6}, "ground_state": {"method": "r²SCAN", "program": "dft", "energy_above_hull_meV_per_atom": 20, "magnetic_order": "none"}, "notes_on_the_results": {"notes": ["Its heat of solution on Si1 is −0.91 eV, counted from ferromagnetic fcc Ni (space group Fm-3m), so dissolving it gives off heat. That is for the growth of the host that favours the solute most, with a chemical potential, counted from the element at 0 K, of −0.47 eV for Si, in equilibrium with solid W₂Si from OQMD. It would be −0.37 eV on Si2, 0.00 eV on W1 and 0.31 eV on W2, in the growth that favours each. At saturation the heat on Si1 is −0.12 eV, with chemical potentials, counted from the elements at 0 K, of −0.79 eV for Ni and −0.47 eV for Si, in equilibrium with solid W₂Si from OQMD and solid WNiSi from our own calculations. That heat depends on how stable solid W₂Si and solid WNiSi really are, for which only a predicted structure was used. With little or no cost even then, it may dissolve far beyond the dilute limit, or form a compound that isn't listed. The host lies 20 meV per atom above its competing phases, which set the chemical potentials. Its own atoms' are on average that much higher, and one element's may be several times that, which would shift the heats.", "Relaxing moves the nearest atoms: 2 Si by 0.10 Å inwards on average; 8 W by 0.01 Å outwards on average. By the cell's stress and the host's bulk modulus, each atom of Ni would shrink the crystal by 0.6 Å³, or 4% of a mean atom's volume. The Ni has next to no moment."]}, "run_times": {"this_property": ["Choice of a supercell: 3 s on 16 vCPUs (AMD EPYC).", "r²SCAN single point, 11 runs: from 30 s (48 atoms, 3×3×3 k-mesh, spin-polarised) to 3.0 min (48 atoms, 200 k-points) on 16 vCPUs (AMD EPYC), summing to 12 min.", "r²SCAN relaxation in a fixed cell, 16 runs (48 atoms, 3×3×3 k-mesh): from 25 s (4 steps) to 2.1 min (spin-polarised, 7 steps) on 16 vCPUs (AMD EPYC), summing to 15 min.", "Together these used 7.3 vCPU-hours.", "Its runs, timed or not, include those on the perfect crystal, but not any shared ones behind its elements' energies and its competing phases."]}}